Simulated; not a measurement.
{"formula": "K2(H3PO4)(SeO4)", "space_group": "Pc", "property": "effective masses", "method": {"name": "r²SCAN without spin–orbit coupling or phonons, as the bare bands' conductivity masses, averaged over each edge's carriers at 300 K", "program": "The DFT code and BoltzTraP2 26.3.1", "known_error": "We have no test on bands as narrow as its holes', whose masses depend strongly on the functional, and whose real carriers often hop as small polarons, while in our tests the electrons' masses of 12 semiconductors were 8% off HSE06's."}, "notes": ["A carrier's mass is the harmonic mean over directions.", "The distance to the next band is the least at one k-point, among the states within 0.1 eV of the edge.", "Values are capped at 50 mₑ. A heavier mass is only rough, and the interpolation's noise can make it far too light.", "Coordinates of k are in the reciprocal axes of the conventional cell.", "The remaining notes are on the crystal's structure and ground state.", "The gap in r²SCAN is typically 20 to 30% too narrow, by our tests."], "values": {"electron_mass_mₑ": 0.74, "electron_masses_by_direction_mₑ": {"at 9° from the normal to the ab plane": 0.7, "along b": 0.76, "at 9° from a": 0.77}, "electron_density_of_states_mass_mₑ": 0.72, "effective_density_of_conduction_states_at_300_K_per_cm3": 1.5e+19, "conduction_bottom_at": "Γ", "distance_to_the_next_conduction_band_eV": 1.02, "hole_mass_mₑ": 6.2, "hole_masses_by_direction_mₑ": {"at 15° from the normal to the bc plane": 3.3, "at 15° from c": 5.9, "along b": "over 50"}, "hole_density_of_states_mass_mₑ": 6.4, "effective_density_of_valence_states_at_300_K_per_cm3": 4.1e+20, "valence_top_at": "zone-boundary point k = (0.5, 0, 0)", "distance_to_the_next_valence_band_eV": 0.03}, "structure": {"cell": {"a": 7.17, "b": 7.513, "c": 9.442, "beta": 128.23}, "sites": [["K", "2a", 0, 0.0462, 0], ["K", "2a", 0.2054, 0.4441, 0.4131], ["H", "2a", 0.4757, 0.2536, 0.8098], ["H", "2a", 0.5701, 0.2368, 0.1742], ["H", "2a", 0.7108, 0.1789, 0.6029], ["P", "2a", 0.4493, 0.0386, 0.9581], ["Se", "2a", 0.7426, 0.4554, 0.4493], ["O", "2a", 0.2517, 0.0908, 0.377], ["O", "2a", 0.4214, 0.2006, 0.0481], ["O", "2a", 0.4572, 0.1189, 0.8078], ["O", "2a", 0.4788, 0.456, 0.7952], ["O", "2a", 0.7008, 0.0415, 0.6066], ["O", "2a", 0.7439, 0.3733, 0.613], ["O", "2a", 0.7879, 0.2885, 0.359], ["O", "2a", 0.9542, 0.3981, 0.0343]], "relaxed_in": "r²SCAN", "starting_structure": "a calculated one from the Materials Project"}, "ground_state": {"method": "r²SCAN", "program": "dft", "energy_above_hull_meV_per_atom": 0, "magnetic_order": "none"}, "notes_on_the_results": {"notes": ["Holes, whose edge lies at the zone-boundary point k = (0.5, 0, 0): 3.31 mₑ at 15° from the normal to the bc plane, 5.87 at 15° from c and 93 along b, with a harmonic mean of 6.20. Their density-of-states mass, with all bands and valleys, is 6.43 mₑ. At the edge's own wavevector, the next band lies 0.21 eV lower. Among the states within 0.1 eV of the edge, that vertical distance falls to about 0.03 eV."]}, "run_times": {"this_property": ["r²SCAN single point with band energies, 5 runs (30 atoms, 24 k-points): from 24 s (bands at 44 k-points) to 98 s (bands at 320 k-points) on 16 vCPUs, summing to 4.7 min.", "BoltzTraP2, band interpolation and Boltzmann transport (30 atoms, 9 bands, 489 irreducible k-points): 7 s on 4 vCPUs (AMD EPYC).", "Together these used 76 vCPU-minutes."]}}